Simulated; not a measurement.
{"formula": "MgNiP", "space_group": "Pnma", "property": "relaxed structure and formation energy", "method": {"name": "r²SCAN", "program": "dft", "known_error": "On compounds other than oxides and halides in our tests, it missed measured formation enthalpies by 0.06 eV per atom and volumes by 1.6% on average. Its competing phases and elements may have used any of our builds. Put on one zero, their energies agreed within 0.13 meV per atom in nine of ten, but about one magnetic run in fifty ended in another state."}, "notes": ["A learned potential took the relaxation's first steps, and DFT finished it. No distortion of lower symmetry was looked for, except any that an order of spins or orbitals brings, so the crystal may be unstable against one.", "The hull is built from a list of measured and predicted phases of these elements, in the same method. Most of those were relaxed by a learned potential and then loosely by DFT, which in a few left the potential's cell as it was.", "In our tests the cohesive energies of 22 transition metals missed by 0.4 eV per atom on average, and a compound carries its elements' errors in proportion.", "The states at the Fermi level are averaged over about 0.1 eV.", "The formation energy is relative to hcp Mg, ferromagnetic fcc Ni and black P (measured enthalpies usually start from red P or else from white P, which lies higher)."], "structure": {"cell": {"a": 6.248, "b": 3.812, "c": 6.766}, "sites": [["Mg", "4c", 0.0096, 0.25, 0.1854], ["Ni", "4c", 0.1549, 0.25, 0.5662], ["P", "4c", 0.2849, 0.25, 0.8878]], "relaxed_in": "r²SCAN", "before_relaxation": {"source": "a calculated one from the Open Quantum Materials Database", "space_group": "Pnma", "cell": {"a": 6.267, "b": 3.829, "c": 6.811}, "sites": [["Mg", "4c", 0.0107, 0.25, 0.1857], ["Ni", "4c", 0.1551, 0.25, 0.567], ["P", "4c", 0.2833, 0.25, 0.8882]]}}, "values": {"formation_energy_eV_per_atom": -0.653, "energy_above_hull_meV_per_atom": 23, "cohesive_energy_eV_per_atom": 3.9, "band_gap_eV": 0.0, "states_at_fermi_level_per_eV_per_atom": 0.42, "unenhanced_sommerfeld_coefficient_mJ_per_K2_per_mol_of_atoms": 1.0, "density_g_per_cm3": 4.7, "volume_Å3_per_atom": 13.43, "magnetic_order": "none", "dimensions_of_bonding": 3, "is_polar": false, "nearest_neighbours_Å": {"Ni–P": 2.29, "Mg–P": 2.65}, "neighbours": {"Mg": "5 P (1 at 2.65, 2 at 2.68 and 2 at 2.70 Å) and 6 Ni at 2.73 to 2.95 Å [1 more P at 3.21 Å]", "Ni": "4 P (2 at 2.29, 1 at 2.32 and 1 at 2.33 Å), 6 Mg at 2.73 to 2.95 Å and 2 Ni at 2.86 Å [NiP₄ tetrahedron, angles 103 to 116°]", "P": "4 Ni (2 at 2.29, 1 at 2.32 and 1 at 2.33 Å) and 5 Mg (1 at 2.65, 2 at 2.68 and 2 at 2.70 Å)"}, "shortest_distances_of_other_pairs_Å": {"Mg–Mg": 3.15}, "lowest_mixture_of_other_formulas": [{"formula": "Mg2Ni7P4", "space_group": "Pmn2_1", "share_of_atoms": 0.481, "formation_energy_eV_per_atom": -0.593, "structure_is_by_analogy": true}, {"formula": "Mg3P2", "space_group": "Ia-3", "share_of_atoms": 0.37, "formation_energy_eV_per_atom": -0.824, "structure_is_from": "the Materials Project"}, {"formula": "MgNi2P", "space_group": "Pnma", "share_of_atoms": 0.148, "formation_energy_eV_per_atom": -0.576, "structure_is_from": "the Materials Project"}], "energy_above_that_mixture_meV_per_atom": 23}, "notes_on_the_results": {"notes": ["Through its 5 P, Mg shares edges with 6 Mg and 6 Ni, and corners with 8 Mg (Mg–P–Mg 135 to 138°) and 8 Ni. Through its 4 P, Ni shares edges with 6 Mg and 2 Ni, and corners with 8 Mg and 8 Ni (Ni–P–Ni 113 to 123°).", "Another structure of this formula, one built by analogy with a form of MgNiSb, in space group F-43m, lies 170 meV per atom above the crystal.", "The relaxed crystal is itself among the listed phases, one from OQMD.", "No lower state came from starting with parallel or opposed spins."]}, "run_times": {"relaxation_and_ground_state": ["The learned potential PET-OMat, first guess at the structure, which DFT may not use (12 atoms): 8 s on 4 vCPUs (AMD EPYC).", "r²SCAN single point, 10 runs (12 atoms): from 10 s (240 k-points, light settings) to 24 s (224 k-points, spin-polarised, light settings) on 4 vCPUs (AMD EPYC), summing to 2.7 min.", "r²SCAN single point, 3 runs (spin-polarised, light settings): from 10 s (12 atoms, 224 k-points) to 14 s (24 atoms, 120 k-points) on 16 vCPUs (AMD EPYC), summing to 34 s.", "r²SCAN relaxation (12 atoms, 224 k-points, 6 steps): 10 s on 16 vCPUs (AMD EPYC).", "r²SCAN single point with band energies (12 atoms, 280 k-points, bands at 244 k-points): 9 s on 16 vCPUs (AMD EPYC).", "Together these used 25 vCPU-minutes."]}}